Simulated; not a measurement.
{"formula": "Sr6NiCu", "space_group": "P-31c", "property": "relaxed structure and formation energy", "method": {"name": "r²SCAN", "program": "dft", "known_error": "On magnetic metals in our tests, it missed measured formation enthalpies by 0.08 eV per atom and volumes by 2% on average. Its competing phases and elements may have used any of our builds. Put on one zero, their energies agreed within 0.13 meV per atom in nine of ten, but about one magnetic run in fifty ended in another state."}, "notes": ["A learned potential took the relaxation's first steps, and DFT finished it. No distortion of lower symmetry was looked for, except any that an order of spins or orbitals brings, so the crystal may be unstable against one.", "The hull is built from a list of measured and predicted phases of these elements, in the same method. Most of those were relaxed by a learned potential and then loosely by DFT, which in a few left the potential's cell as it was.", "In our tests the cohesive energies of 22 transition metals missed by 0.4 eV per atom on average, and a compound carries its elements' errors in proportion.", "The states at the Fermi level are averaged over about 0.1 eV.", "The formation energy is relative to fcc Sr (ferromagnetic in r²SCAN, unlike the real metal; the moments lower that metal by about 8 meV per Sr atom), ferromagnetic fcc Ni and fcc Cu.", "Our list of phases has no other structure of this formula, so none was compared.", "r²SCAN can give a metal moments that are too large, or that the real one lacks, and can choose the wrong order."], "caution": "Some of these results are doubtful; see the notes after them.", "structure": {"cell": {"a": 7.446, "c": 14.307}, "sites": [["Sr", "12i", 0.0053, 0.3266, 0.1218], ["Ni", "2b", 0, 0, 0], ["Cu", "2c", "1/3", "2/3", 0.25]], "relaxed_in": "r²SCAN", "before_relaxation": {"source": "a calculated one from the Alexandria database", "space_group": "P-31c", "cell": {"a": 7.428, "c": 14.251}, "sites": [["Sr", "12i", 0.002, 0.325, 0.1222], ["Ni", "2b", 0, 0, 0], ["Cu", "2c", "1/3", "2/3", 0.25]]}}, "values": {"formation_energy_eV_per_atom": 0.03, "energy_above_hull_meV_per_atom": 59, "cohesive_energy_eV_per_atom": 2.38, "band_gap_eV": 0.0, "states_at_fermi_level_per_eV_per_atom": 0.6, "unenhanced_sommerfeld_coefficient_mJ_per_K2_per_mol_of_atoms": 1.42, "density_g_per_cm3": 3.13, "volume_Å3_per_atom": 42.93, "magnetic_order": "antiferromagnetic", "kind_of_order_is_decided_in_this_method": false, "net_moment_μB_per_formula_unit": 0.0, "dimensions_of_bonding": 3, "is_polar": false, "nearest_neighbours_Å": {"Sr–Ni": 2.98, "Sr–Cu": 3.09}, "neighbours": {"Sr": "1 Ni at 2.98 Å and 1 Cu at 3.09 Å (Ni–Sr–Cu 134°)", "Ni": "6 Sr at 2.98 Å [octahedron]", "Cu": "6 Sr at 3.09 Å [octahedron]"}, "lowest_mixture_of_other_formulas": [{"formula": "Sr", "share_of_atoms": 0.542}, {"formula": "SrCu", "space_group": "P6_3/mmc", "share_of_atoms": 0.25, "formation_energy_eV_per_atom": -0.076, "structure_is_from": "the Materials Project"}, {"formula": "Sr2Ni3", "space_group": "P-3m1", "share_of_atoms": 0.208, "formation_energy_eV_per_atom": -0.048, "structure_is_from": "OQMD"}], "energy_above_that_mixture_meV_per_atom": 59}, "notes_on_the_results": {"notes": ["The magnetic order is undecided, since the lowest states are too close to rank with confidence."]}, "run_times": {"relaxation_and_ground_state": ["The learned potential PET-OMat, first guess at the structure, which DFT may not use (16 atoms): 8 s on 4 vCPUs (Intel Xeon).", "r²SCAN single point, 2 runs (16 atoms): 21 s (75 k-points, light settings) and 65 s (18 k-points, spin-polarised) on 4 vCPUs (Intel Xeon).", "r²SCAN single point, 9 runs (spin-polarised, light settings): from 33 s (16 atoms, 100 k-points) to 11 min (32 atoms, 48 k-points) on 16 vCPUs, summing to 26 min.", "r²SCAN relaxation, 5 runs: from 16 s (16 atoms, 196 k-points, 2 steps) to 5.7 min (32 atoms, 98 k-points, spin-polarised, 3 steps) on 16 vCPUs (AMD EPYC), summing to 8.7 min.", "r²SCAN single point with band energies (32 atoms, 98 k-points, bands at 30 k-points, spin-polarised): 8.3 min on 16 vCPUs (AMD EPYC).", "Together these used 11 vCPU-hours."]}}